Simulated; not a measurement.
{"series": "Exchange of hydroxide, oxide or water for Cl⁻, and a proton, to give Pt(IV) with n × chloride, at a net charge of −2", "what_changes": "the number of ligands, n", "about": "These values are gathered from the members' own records, and the series may have further members that aren't given here. A pair of members is compared in the methods that have both. The methods disagree on it if two put it in opposite orders, each by more than any stated margin, and it's otherwise too close to tell if one is within that margin. Signs are counted likewise. A percentage is null where the mean size is within the margin. Agreement between methods doesn't show that they're right.", "quantities": [{"quantity": "log₁₀ K of exchange, with 12 outer waters", "methods_and_checks": ["Single points in def2-TZVPD and SMD water, with any CCSD(T) in a local approximation (DLPNO) and near its basis limit, on B3LYP-D4's structures and vibrations of the lowest forms that a learned potential proposed, at 25 °C. Any CCSD(T) has ωB97M-V's outer waters. All methods share their arrangements, which scatter by about 6 kJ/mol a solute, so small differences between members may be chance. We found too few measured constants of this sort to check it. As a rough guide, this is the check of our binding constants. Against 553 binding constants that were measured, or follow from measured constants, ωB97M-V's values with 12 outer waters were 2.5 powers of ten off on average (50% of their mean size), with a mean error of +1.8."], "members": [{"member": "n = 1", "note": "[Pt(OH)₆]²⁻ + Cl⁻ + H⁺ ⇌ [PtCl(OH)₅]²⁻ + H₂O.", "ωB97M-V": 6.3, "PBE0-D3(BJ)": 5.5, "r²SCAN-D4": 4.4, "CCSD(T)": 8.2}, {"member": "n = 2", "note": "[PtCl(OH)₅]²⁻ + Cl⁻ + H⁺ ⇌ [PtCl₂(OH)₄]²⁻ + H₂O.", "ωB97M-V": 5.5, "PBE0-D3(BJ)": 4.5, "r²SCAN-D4": 3.6, "CCSD(T)": 7.3}, {"member": "n = 3", "note": "[PtCl₂(OH)₄]²⁻ + Cl⁻ + H⁺ ⇌ [PtCl₃(OH)₃]²⁻ + H₂O.", "ωB97M-V": 5.7, "PBE0-D3(BJ)": 5.4, "r²SCAN-D4": 4.1, "CCSD(T)": 7.5}, {"member": "n = 4", "note": "[PtCl₃(OH)₃]²⁻ + Cl⁻ + H⁺ ⇌ [PtCl₄(OH)₂]²⁻ + H₂O.", "ωB97M-V": 6.2, "PBE0-D3(BJ)": 5.3, "r²SCAN-D4": 3.7, "CCSD(T)": 8.2}, {"member": "n = 5", "note": "[PtCl₄(OH)₂]²⁻ + Cl⁻ + H⁺ ⇌ [PtCl₅(OH)]²⁻ + H₂O.", "ωB97M-V": 3.5, "PBE0-D3(BJ)": 2.8, "r²SCAN-D4": 0.7, "CCSD(T)": 5.7}, {"member": "n = 6", "note": "[PtCl₅(OH)]²⁻ + Cl⁻ + H⁺ ⇌ [PtCl₆]²⁻ + H₂O.", "ωB97M-V": 4.8, "PBE0-D3(BJ)": 3.4, "r²SCAN-D4": 2.2, "CCSD(T)": 6.8}], "agreement": {"margin": 0.5, "all methods": {"on_each_member's_sign": {"agree": 6, "disagree": 0}, "on_each_pair's_order": {"agree": 9, "disagree": 0, "too_close_to_tell": 6}}, "PBE0-D3(BJ) against ωB97M-V": {"on_each_member's_sign": {"agree": 6, "disagree": 0}, "on_each_pair's_order": {"agree": 11, "disagree": 0, "too_close_to_tell": 4}, "mean_difference": -0.85, "mean_absolute_difference_as_percent_of_the_mean_size": 15.9, "mean_absolute_difference_in_changes_between_members_as_percent_of_their_mean_size": 35.3}, "r²SCAN-D4 against ωB97M-V": {"on_each_member's_sign": {"agree": 6, "disagree": 0}, "on_each_pair's_order": {"agree": 10, "disagree": 0, "too_close_to_tell": 5}, "mean_difference": -2.22, "mean_absolute_difference_as_percent_of_the_mean_size": 41.6, "mean_absolute_difference_in_changes_between_members_as_percent_of_their_mean_size": 47.3}, "CCSD(T) against ωB97M-V": {"on_each_member's_sign": {"agree": 6, "disagree": 0}, "on_each_pair's_order": {"agree": 11, "disagree": 0, "too_close_to_tell": 4}, "mean_difference": 1.95, "mean_absolute_difference_as_percent_of_the_mean_size": 36.6, "mean_absolute_difference_in_changes_between_members_as_percent_of_their_mean_size": 14.7}}}, {"quantity": "log₁₀ K of exchange, with no outer waters", "methods_and_checks": ["Single points in def2-TZVPD and SMD water, with any CCSD(T) in a local approximation (DLPNO) and near its basis limit, on B3LYP-D4's structures and vibrations of the lowest forms that a learned potential proposed, at 25 °C. Each species' form was chosen by ωB97M-V, allowing for outer waters, and so needn't be its lowest without them, or in another method. We found too few measured constants of this sort to check it. As a rough guide, this is the check of our binding constants. Against 553 binding constants that were measured, or follow from measured constants, ωB97M-V's values with no outer waters were 9.3 powers of ten off on average (185% of their mean size), with a mean error of +9.3."], "members": [{"member": "n = 1", "note": "[Pt(OH)₆]²⁻ + Cl⁻ + H⁺ ⇌ [PtCl(OH)₅]²⁻ + H₂O.", "ωB97M-V": 14.3, "PBE0-D3(BJ)": 17.7, "r²SCAN-D4": 16.5, "LC-ωPBE-D3(BJ)": 17.2, "CCSD(T)": 17.9}, {"member": "n = 2", "note": "[PtCl(OH)₅]²⁻ + Cl⁻ + H⁺ ⇌ [PtCl₂(OH)₄]²⁻ + H₂O.", "ωB97M-V": 13.5, "PBE0-D3(BJ)": 16.8, "r²SCAN-D4": 15.5, "LC-ωPBE-D3(BJ)": 16.4, "CCSD(T)": 17.0}, {"member": "n = 3", "note": "[PtCl₂(OH)₄]²⁻ + Cl⁻ + H⁺ ⇌ [PtCl₃(OH)₃]²⁻ + H₂O.", "ωB97M-V": 12.5, "PBE0-D3(BJ)": 15.9, "r²SCAN-D4": 14.4, "LC-ωPBE-D3(BJ)": 15.4, "CCSD(T)": 16.0}, {"member": "n = 4", "note": "[PtCl₃(OH)₃]²⁻ + Cl⁻ + H⁺ ⇌ [PtCl₄(OH)₂]²⁻ + H₂O.", "ωB97M-V": 12.4, "PBE0-D3(BJ)": 15.8, "r²SCAN-D4": 14.0, "LC-ωPBE-D3(BJ)": 15.4, "CCSD(T)": 15.9}, {"member": "n = 5", "note": "[PtCl₄(OH)₂]²⁻ + Cl⁻ + H⁺ ⇌ [PtCl₅(OH)]²⁻ + H₂O.", "ωB97M-V": 11.4, "PBE0-D3(BJ)": 14.7, "r²SCAN-D4": 13.0, "LC-ωPBE-D3(BJ)": 14.4, "CCSD(T)": 15.3}, {"member": "n = 6", "note": "[PtCl₅(OH)]²⁻ + Cl⁻ + H⁺ ⇌ [PtCl₆]²⁻ + H₂O.", "ωB97M-V": 11.2, "PBE0-D3(BJ)": 14.6, "r²SCAN-D4": 12.6, "LC-ωPBE-D3(BJ)": 14.3, "CCSD(T)": 15.0}], "agreement": {"margin": 0.5, "all methods": {"on_each_member's_sign": {"agree": 6, "disagree": 0}, "on_each_pair's_order": {"agree": 13, "disagree": 0, "too_close_to_tell": 2}}, "PBE0-D3(BJ) against ωB97M-V": {"on_each_member's_sign": {"agree": 6, "disagree": 0}, "on_each_pair's_order": {"agree": 13, "disagree": 0, "too_close_to_tell": 2}, "mean_difference": 3.37, "mean_absolute_difference_as_percent_of_the_mean_size": 26.8, "mean_absolute_difference_in_changes_between_members_as_percent_of_their_mean_size": 3.7}, "r²SCAN-D4 against ωB97M-V": {"on_each_member's_sign": {"agree": 6, "disagree": 0}, "on_each_pair's_order": {"agree": 13, "disagree": 0, "too_close_to_tell": 2}, "mean_difference": 1.78, "mean_absolute_difference_as_percent_of_the_mean_size": 14.2, "mean_absolute_difference_in_changes_between_members_as_percent_of_their_mean_size": 25.1}, "LC-ωPBE-D3(BJ) against ωB97M-V": {"on_each_member's_sign": {"agree": 6, "disagree": 0}, "on_each_pair's_order": {"agree": 13, "disagree": 0, "too_close_to_tell": 2}, "mean_difference": 2.97, "mean_absolute_difference_as_percent_of_the_mean_size": 23.6, "mean_absolute_difference_in_changes_between_members_as_percent_of_their_mean_size": 6.4}, "CCSD(T) against ωB97M-V": {"on_each_member's_sign": {"agree": 6, "disagree": 0}, "on_each_pair's_order": {"agree": 13, "disagree": 0, "too_close_to_tell": 2}, "mean_difference": 3.63, "mean_absolute_difference_as_percent_of_the_mean_size": 29.0, "mean_absolute_difference_in_changes_between_members_as_percent_of_their_mean_size": 13.7}}}, {"quantity": "the product's shortest bond from the centre to that ligand, in Å", "methods_and_checks": ["B3LYP-D4 in C-PCM water, with no outer waters. Each species' form was chosen by ωB97M-V, allowing for outer waters, and so needn't be its lowest without them, or in another method."], "members": [{"member": "n = 1", "note": "In [PtCl(OH)₅]²⁻.", "B3LYP-D4": 2.386}, {"member": "n = 2", "note": "In [PtCl₂(OH)₄]²⁻.", "B3LYP-D4": 2.385}, {"member": "n = 3", "note": "In [PtCl₃(OH)₃]²⁻.", "B3LYP-D4": 2.385}, {"member": "n = 4", "note": "In [PtCl₄(OH)₂]²⁻.", "B3LYP-D4": 2.372}, {"member": "n = 5", "note": "In [PtCl₅(OH)]²⁻.", "B3LYP-D4": 2.369}, {"member": "n = 6", "note": "In [PtCl₆]²⁻.", "B3LYP-D4": 2.373}]}]}